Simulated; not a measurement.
{"formula": "Lu3Au3Sb4", "space_group": "I-43d", "property": "phonon spectrum", "method": {"name": "harmonic phonons by finite displacements in r²SCAN", "program": "The DFT code for the forces and phonopy 4.13 for the interpolation, with our own scripts for the force constants and sums", "known_error": "In our tests of r²SCAN on insulators without moments, the highest optical frequency at Γ, without any longitudinal shift, was typically 1.3% from the measured one (91 crystals) and the entropy at 298 K 1.2% (62), with nine in ten within about 6 and 4%, but one soft polar mode was 30% too low."}, "notes": ["The force constants are from frozen waves at 3 distinct wavevectors, on a superlattice that is at least 16 Å across.", "The LO–TO splitting is from Born charges and ε∞ found by perturbation theory with r²SCAN.", "The sums over the modes are given whether or not the crystal survives to each temperature, and leave out anharmonicity and thermal expansion.", "An instability between the calculated wavevectors could be missed, as could a weak one to a uniform strain.", "The Debye temperature is that of a Debye spectrum with the same mean frequency, and can lie far from the usual one, which rests on the sound waves.", "The dispersion's lines are in the reciprocal axes of the conventional cell, and run from Γ up to the wave that doubles the primitive cell. A point with * is interpolated, which is least sure for the lowest branches, and can make a real mode imaginary. At ζ = 0 the longitudinal modes have their shift for that direction.", "The values leave out spin–orbit coupling."], "caution": "The crystal's structure or ground state is in some doubt; see the notes after the results.", "values": {"has_imaginary_modes": false, "highest_frequency_cm-1": 181, "optical_frequencies_at_gamma_cm-1": [48, 48, 48, 48, 48, 48, 56, 56, 56, 59, 65, 65, 66, 66, 66, 72, 72, 85, 85, 85, 86, 86, 86, 94, 94, 94, 94, 97, 97, 97, 102, 102, 102, 106, 116, 116, 116, 118, 118, 118, 140, 145, 145, 145, 147, 147, 147, 152, 152, 156, 156, 156, 171, 171, 171, 181, 181], "frequencies_at_zone_boundary_cm-1": {"N": [36, 36, 38, 38, 46, 46, 48, 48, 56, 56, 60, 60, 64, 64, 66, 66, 66, 66, 73, 73, 81, 81, 85, 85, 89, 89, 91, 91, 94, 94, 96, 96, 97, 97, 101, 101, 107, 107, 119, 119, 122, 122, 127, 127, 142, 142, 146, 146, 148, 148, 153, 153, 154, 154, 166, 166, 175, 175, 179, 179], "H": [41, 41, 41, 41, 48, 48, 48, 48, 48, 48, 57, 57, 75, 75, 75, 75, 75, 75, 80, 80, 80, 80, 80, 80, 80, 80, 91, 91, 91, 91, 96, 96, 96, 96, 96, 96, 116, 116, 116, 116, 116, 116, 125, 125, 144, 144, 144, 144, 149, 149, 149, 149, 149, 149, 175, 175, 175, 175, 175, 175]}, "dispersion_cm-1": {"(ζ, 0, 0)": {"ζ = 0": [0, 0, 0, 48, 48, 48, 48, 48, 49, 56, 56, 57, 59, 65, 65, 66, 66, 66, 72, 72, 85, 85, 85, 86, 86, 86, 94, 94, 94, 97, 97, 97, 97, 102, 102, 106, 109, 116, 116, 116, 118, 118, 121, 140, 145, 145, 145, 147, 147, 147, 152, 152, 156, 156, 156, 171, 171, 172, 181, 181], "ζ = 1/2*": [27, 27, 43, 43, 47, 49, 49, 49, 51, 56, 59, 59, 62, 65, 66, 66, 69, 69, 70, 73, 81, 81, 86, 87, 87, 87, 92, 92, 93, 93, 95, 96, 98, 101, 101, 101, 109, 116, 116, 117, 118, 122, 122, 130, 144, 144, 144, 146, 146, 148, 150, 152, 152, 157, 161, 174, 174, 175, 177, 180], "ζ = 1": [41, 41, 41, 41, 48, 48, 48, 48, 48, 48, 57, 57, 75, 75, 75, 75, 75, 75, 80, 80, 80, 80, 80, 80, 80, 80, 91, 91, 91, 91, 96, 96, 96, 96, 96, 96, 116, 116, 116, 116, 116, 116, 125, 125, 144, 144, 144, 144, 149, 149, 149, 149, 149, 149, 175, 175, 175, 175, 175, 175]}, "(ζ, ζ, 0)": {"ζ = 0": [0, 0, 0, 48, 48, 48, 48, 48, 49, 56, 56, 57, 59, 65, 65, 66, 66, 66, 72, 72, 85, 85, 85, 86, 86, 86, 94, 94, 94, 97, 97, 97, 97, 102, 102, 106, 109, 116, 116, 116, 118, 118, 121, 140, 145, 145, 145, 147, 147, 147, 152, 152, 156, 156, 156, 171, 171, 172, 181, 181], "ζ = 1/4*": [21, 22, 39, 45, 45, 47, 48, 49, 50, 57, 59, 59, 59, 64, 64, 66, 66, 67, 71, 71, 84, 84, 84, 86, 87, 88, 93, 93, 94, 95, 96, 96, 97, 101, 102, 103, 108, 114, 118, 119, 119, 120, 121, 133, 145, 145, 147, 147, 147, 148, 151, 153, 155, 155, 156, 172, 173, 174, 180, 180], "ζ = 1/2": [36, 36, 38, 38, 46, 46, 48, 48, 56, 56, 60, 60, 64, 64, 66, 66, 66, 66, 73, 73, 81, 81, 85, 85, 89, 89, 91, 91, 94, 94, 96, 96, 97, 97, 101, 101, 107, 107, 119, 119, 122, 122, 127, 127, 142, 142, 146, 146, 148, 148, 153, 153, 154, 154, 166, 166, 175, 175, 179, 179]}, "(ζ, ζ, ζ)": {"ζ = 0": [0, 0, 0, 48, 48, 48, 48, 48, 49, 56, 56, 57, 59, 65, 65, 66, 66, 66, 72, 72, 85, 85, 85, 86, 86, 86, 94, 94, 94, 97, 97, 97, 97, 102, 102, 106, 109, 116, 116, 116, 118, 118, 121, 140, 145, 145, 145, 147, 147, 147, 152, 152, 156, 156, 156, 171, 171, 172, 181, 181], "ζ = 1/2*": [31, 31, 43, 43, 43, 43, 48, 48, 56, 56, 56, 56, 66, 66, 68, 68, 68, 68, 74, 74, 85, 85, 85, 85, 90, 90, 90, 90, 91, 91, 93, 93, 100, 100, 100, 100, 111, 111, 111, 111, 127, 127, 127, 127, 139, 139, 148, 148, 148, 148, 150, 150, 156, 156, 170, 170, 170, 170, 180, 180], "ζ = 1": [41, 41, 41, 41, 48, 48, 48, 48, 48, 48, 57, 57, 75, 75, 75, 75, 75, 75, 80, 80, 80, 80, 80, 80, 80, 80, 91, 91, 91, 91, 96, 96, 96, 96, 96, 96, 116, 116, 116, 116, 116, 116, 125, 125, 144, 144, 144, 144, 149, 149, 149, 149, 149, 149, 175, 175, 175, 175, 175, 175]}}, "density_of_states": {"bin_width_cm-1": 10, "percent_of_modes": [0, 0, 1, 3, 9, 7, 9, 5, 10, 14, 5, 5, 6, 1, 11, 6, 2, 7, 1]}, "mean_frequency_cm-1": 101, "mean_frequency_by_element_cm-1": {"Lu": 81, "Au": 91, "Sb": 123}, "debye_temperature_of_the_mean_frequency_K": 193, "widest_gap_cm-1": 0, "zero_point_energy_meV_per_atom": 18.7, "vibrational_free_energy_meV_per_atom": {"50 K": 17, "100 K": 10, "200 K": -20, "298 K": -62, "600 K": -235, "1000 K": -524}, "vibrational_entropy_J_per_K_mol_atoms": {"50 K": 8.4, "100 K": 20.5, "200 K": 36.0, "298 K": 45.7, "600 K": 62.9, "1000 K": 75.6}, "isochoric_heat_capacity_J_per_K_mol_atoms": {"50 K": 13.4, "100 K": 20.7, "200 K": 23.7, "298 K": 24.4, "600 K": 24.8, "1000 K": 24.9}, "isochoric_specific_heat_at_298_K_J_per_g_K": 0.152, "mean_on_site_force_constant_N_per_m": {"Lu": 74, "Au": 119, "Sb": 119}, "rms_displacement_along_one_axis_at_298_K_Å": {"Lu": 0.099, "Au": 0.097, "Sb": 0.086}, "rms_displacement_along_one_axis_at_0_K_Å": {"Lu": 0.037, "Au": 0.035, "Sb": 0.036}}, "structure": {"cell": {"a": 9.793}, "sites": [["Lu", "12a", 0.375, 0, 0.25], ["Au", "12b", 0.875, 0, 0.25], ["Sb", "16c", 0.0888, 0.0888, 0.0888]], "relaxed_in": "r²SCAN", "starting_structure": "a calculated one from the Materials Project"}, "ground_state": {"method": "r²SCAN", "program": "dft", "energy_above_hull_meV_per_atom": 0, "magnetic_order": "none"}, "notes_on_the_results": {"notes": ["The optical frequencies at Γ are without the shift of the longitudinal modes, which takes none above the highest.", "The zone's boundary is listed only where a wave doubles the cell. The softest mode there has 46% of its kinetic energy on Au, 36% on Lu and 18% on Sb, and moves the atoms mostly across the wavevector. Au moves furthest.", "The spectrum has no gap wider than 6 cm⁻¹.", "The remaining notes are on the crystal's structure and ground state.", "Without spin–orbit coupling, a narrow gap in r²SCAN of a compound of Sb, Te, Hg or Tl can be too wide as well as too narrow."]}, "run_times": {"this_property": ["r²SCAN single point (20 atoms, 6×6×6 k-mesh): 56 s on 4 vCPUs (AMD EPYC).", "r²SCAN single point, 24 runs: from 71 s (20 atoms, 6×6×6 k-mesh) to 9.7 min (40 atoms, 108 k-points) on 16 vCPUs, summing to 90 min.", "r²SCAN DFPT permittivity and Born charges with their ground state (20 atoms, 4×4×4 k-mesh, further k-points of its own for the field's response): 77 s on 16 vCPUs (AMD EPYC).", "phonopy, phonon spectrum and thermal properties from given force constants (20 atoms): 3 s on 4 vCPUs (AMD EPYC).", "phonopy, phonon density of states from given force constants (20 atoms): 2 s on 4 vCPUs (AMD EPYC).", "phonopy, phonon dispersion from given force constants (20 atoms): 2 s on 4 vCPUs (AMD EPYC).", "Together these used 24 vCPU-hours."]}}